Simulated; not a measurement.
{"formula": "Li2(O2)Br2", "space_group": "C2/m", "property": "relaxed structure and formation energy", "method": {"name": "r²SCAN+rVV10", "program": "dft", "known_error": "On layered crystals in our tests, it missed measured formation enthalpies by 0.08 eV per atom and volumes by 1.9% on average. Its competing phases and elements may have used any of our builds. Put on one zero, their energies agreed within 0.13 meV per atom in nine of ten, but about one magnetic run in fifty ended in another state."}, "notes": ["The hull is built from a list of measured and predicted phases of these elements, in the same method. Most of those were relaxed by a learned potential and then loosely by DFT, which in a few left the potential's cell as it was.", "The formation energy is relative to bcc Li, solid Br₂ and O₂ molecules.", "Its gap is called direct or indirect in the zone of the magnetic cell, which is twice as large as the crystal's primitive cell and folds its bands.", "Where the moments lie on non-metals, the gap in r²SCAN+rVV10 can be far narrower than a hybrid functional's.", "r²SCAN+rVV10 can choose the wrong magnetic order, or give one to a crystal that really has none."], "caution": "Some of these results are doubtful; see the notes after them.", "structure": {"cell": {"a": 5.321, "b": 5.287, "c": 8.536, "beta": 102.36}, "sites": [["Li", "4i", 0.2028, 0, 0.3606], ["Br", "4i", 0.3099, 0, 0.6743], ["O", "4i", 0.1053, 0, 0.0437]], "relaxed_in": "r²SCAN+rVV10", "before_relaxation": {"source": "a calculated one from the Alexandria database", "space_group": "P2_1/c", "cell": {"a": 9.723, "b": 5.343, "c": 5.342, "beta": 101.98}, "sites": [["Li", "4e", 0.1214, 0.0004, 0.2965], ["Br", "4e", 0.1556, 0.5004, 0.3089], ["O", "4e", 0.452, 0.0203, 0.4067]]}}, "values": {"formation_energy_eV_per_atom": -1.148, "energy_above_hull_meV_per_atom": 32, "cohesive_energy_eV_per_atom": 3.13, "band_gap_eV": 2.12, "gap_is_direct": false, "least_direct_gap_eV": 2.24, "density_g_per_cm3": 2.91, "volume_Å3_per_atom": 19.55, "magnetic_order": "antiferromagnetic", "kind_of_order_is_decided_in_this_method": true, "net_moment_μB_per_formula_unit": 0.0, "dimensions_of_bonding": 3, "is_polar": false, "nearest_neighbours_Å": {"O–O": 1.21, "Li–Br": 2.61}, "neighbours": {"Li": "5 Br at 2.61 to 2.68 Å and 1 O at 2.64 Å [LiBr₅O octahedron, angles 82 to 96°]", "Br": "5 Li at 2.61 to 2.68 Å", "O": "1 O at 1.21 Å and 1 Li at 2.64 Å"}, "shortest_distances_of_other_pairs_Å": {"Li–Li": 3.52}, "lowest_mixture_of_other_formulas": [{"formula": "LiBr", "space_group": "Fm-3m", "share_of_atoms": 0.667, "formation_energy_eV_per_atom": -1.736, "structure_is_from": "the Materials Project"}, {"formula": "O2", "space_group": "C2/m", "share_of_atoms": 0.333, "formation_energy_eV_per_atom": -0.068, "structure_is_from": "the Materials Project"}], "energy_above_that_mixture_meV_per_atom": 32}, "notes_on_the_results": {"notes": ["DFT reaches this structure both by itself and after a learned potential has taken the relaxation's first steps. No distortion of lower symmetry was looked for, except any that an order of spins or orbitals brings, so the crystal may be unstable against one.", "The crystal's relaxation began in space group P2_1/c with 12 atoms in the primitive cell, and ended within 0.03 Å of the higher symmetry of space group C2/m.", "Through its 5 Br and 1 O, Li shares edges with 8 Li, and corners with 4 Li (Li–Br–Li 167 to 168°).", "The crystal's strongest bonds, judged by their lengths, formed layers before its relaxation, and now form a three-dimensional network. A bond that joins them, Li–O, has shortened from 3.15 to 2.64 Å.", "Another structure of this formula, one from Alexandria in space group P2_1/c, is level with the crystal, and has nearly the same volume."]}, "run_times": {"relaxation_and_ground_state": ["The learned potential PET-MAD, first guess at the structure, which DFT may not use (12 atoms): 11 s on 4 vCPUs (Intel Xeon).", "r²SCAN+rVV10 single point, 12 runs: from 5 s (12 atoms, 24 k-points, light settings) to 31 s (24 atoms, 12 k-points, spin-polarised, light settings) on 4 vCPUs (Intel Xeon), summing to 2.9 min.", "r²SCAN+rVV10 single point, 10 runs (spin-polarised, light settings): from 5 s (12 atoms, 72 k-points) to 11 s (24 atoms, 40 k-points) on 16 vCPUs, summing to 76 s.", "r²SCAN+rVV10 relaxation, 10 runs (12 atoms, spin-polarised): from 7 s (24 k-points, 2 steps) to 18 s (168 k-points, 2 steps) on 16 vCPUs, summing to 2.0 min.", "r²SCAN+rVV10 single point with band energies, 3 runs (12 atoms, 168 k-points, spin-polarised): from 16 s (bands at 30 k-points) to 24 s (bands at 84 k-points) on 16 vCPUs (Intel Xeon), summing to 62 s.", "Together these used 82 vCPU-minutes."]}}